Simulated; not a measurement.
{"formula": "Nb2NiRuSn2", "space_group": "I-42d", "property": "Pockels effect", "method": {"name": "r²SCAN perturbation theory for χ⁽²⁾, the Raman tensors, the Born charges and the vibrations at Γ, in a clamped cell at 0 K and at low optical frequency", "program": "The DFT code, with our own scripts for combining those by Veithen, Gonze and Ghosez's formula", "known_error": "The error of these figures isn't known, since our tests against measurement counted no such run."}, "notes": ["The values leave out spin–orbit coupling.", "The remaining notes are on the crystal's structure and ground state.", "In an intermetallic compound, boride, carbide or silicide of a transition metal, the gap in r²SCAN can be too wide as well as too narrow."], "caution": "Some of these results are doubtful; see the notes after them.", "structure": {"cell": {"a": 6.085, "c": 12.134}, "sites": [["Nb", "8d", 0.2532, 0.25, 0.125], ["Ni", "4a", 0, 0, 0], ["Ru", "4b", 0, 0, 0.5], ["Sn", "8d", 0.7626, 0.25, 0.125]], "relaxed_in": "r²SCAN", "starting_structure": "a calculated one from the Open Quantum Materials Database"}, "values": {"largest_r_pm_per_V": null, "largest_n3r_pm_per_V": null, "largest_n3r_over_the_permittivity_along_the_field_pm_per_V": null}, "ground_state": {"method": "r²SCAN", "program": "dft", "energy_above_hull_meV_per_atom": 0, "magnetic_order": "none"}, "notes_on_the_results": {"notes": ["This run failed a check, so its figures are only in these notes, as calculated, and aren't given as values. In r²SCAN the least direct gap is only 0.66 eV, under our limit of 0.7 eV, below which a response of third order depends strongly on the gap, and may not be converged.", "The electrons' response keeps r²SCAN's own gap, which is about 0.4 eV on its k-mesh, though a mesh can miss the band edges. The cell is clamped, as above its acoustic resonances, so the part that a piezoelectric strain adds is left out.", "r in pm/V, with its electrons' and its ions' parts in brackets, and x, y and z along a, b and c: r₆₃ = +2.01 (+1.09, +0.92), r₄₁ = +2.01 (+1.09, +0.92), and symmetry gives the rest.", "The largest coefficient for any polarisation of the light and direction of the field is 2.32 pm/V, for light polarised at θ = 55° from z and φ = 45° from x, and a field at θ = 55° from z and φ = 45° from x. The clamped permittivity along that field is 35.4.", "Of that coefficient, taken as positive, the electrons give +1.26 pm/V and the ions +1.06. The ions' largest parts come from the vibrations at 234 cm⁻¹ (+0.42 pm/V, with its kinetic energy 58% on Ni, 15% on Nb, 15% on Ru and 12% on Sn), 232 cm⁻¹ (+0.22 pm/V, with 43% on Ru, 23% on Nb, 18% on Ni and 15% on Sn) and 196 cm⁻¹ (+0.15 pm/V, with 60% on Nb and 38% on Sn).", "The electrons' refractive index n at low frequency is 4.948 for light polarised across c and 4.950 along it. A field E changes the refractive index n by −n³rE/2.", "The product n³r reaches 281 pm/V, for about the same light and field as r.", "The ratio of n³r to the clamped permittivity along the field reaches 7.95 pm/V, for about the same light and field as r."]}, "run_times": {"this_property": ["r²SCAN DFPT Raman tensors and χ⁽²⁾ with their ground state (12 atoms, 4×4×4 k-mesh, 9×9×9 k-mesh for the density and further k-points of its own for the field's response): 8.8 min on 16 vCPUs (Intel Xeon).", "r²SCAN DFPT Γ-point phonons, permittivity and Born charges with their ground state (12 atoms, 200 k-points, further k-points of its own for the field's response): 2.6 min on 16 vCPUs (AMD EPYC).", "Together these used 3.0 vCPU-hours."]}}